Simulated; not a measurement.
{"formula": "BaAgZnAs2", "space_group": "I-4m2", "property": "relaxed structure and formation energy", "method": {"name": "r²SCAN", "program": "dft", "known_error": "On compounds other than oxides and halides in our tests, it missed measured formation enthalpies by 0.06 eV per atom and volumes by 1.6% on average. Its competing phases and elements may have used any of our builds. Put on one zero, their energies agreed within 0.13 meV per atom in nine of ten, but about one magnetic run in fifty ended in another state."}, "notes": ["A learned potential took the relaxation's first steps, and DFT finished it. No distortion of lower symmetry was looked for, except any that an order of spins or orbitals brings, so the crystal may be unstable against one.", "The hull is built from a list of measured and predicted phases of these elements, in the same method. Most of those were relaxed by a learned potential and then loosely by DFT, which in a few left the potential's cell as it was.", "In our tests the cohesive energies of 22 transition metals missed by 0.4 eV per atom on average, and a compound carries its elements' errors in proportion.", "The states at the Fermi level are averaged over about 0.1 eV.", "Our list of phases has no other structure of this formula, so none was compared."], "structure": {"cell": {"a": 4.283, "c": 12.754}, "sites": [["Ba", "2a", 0, 0, 0], ["Ag", "2c", 0, 0.5, 0.25], ["Zn", "2d", 0, 0.5, 0.75], ["As", "4e", 0, 0, 0.3702]], "relaxed_in": "r²SCAN", "before_relaxation": {"source": "a calculated one from the Alexandria database", "space_group": "I-4m2", "cell": {"a": 4.352, "c": 12.568}, "sites": [["Ba", "2a", 0, 0, 0], ["Ag", "2c", 0, 0.5, 0.25], ["Zn", "2d", 0, 0.5, 0.75], ["As", "4e", 0, 0, 0.3741]]}}, "values": {"formation_energy_eV_per_atom": -0.628, "energy_above_hull_meV_per_atom": 90, "cohesive_energy_eV_per_atom": 3.05, "band_gap_eV": 0.0, "states_at_fermi_level_per_eV_per_atom": 0.39, "unenhanced_sommerfeld_coefficient_mJ_per_K2_per_mol_of_atoms": 0.93, "density_g_per_cm3": 6.54, "volume_Å3_per_atom": 23.4, "magnetic_order": "none", "dimensions_of_bonding": 3, "is_polar": false, "nearest_neighbours_Å": {"Ag–As": 2.63, "Zn–As": 2.63, "Ba–As": 3.45}, "neighbours": {"Ba": "8 As at 3.45 Å [distorted BaAs₈ cube]", "Ag": "4 As at 2.63 Å and 4 Zn at 3.03 Å [AgAs₄ tetrahedron]", "Zn": "4 As at 2.63 Å and 4 Ag at 3.03 Å [ZnAs₄ tetrahedron]", "As": "2 Ag at 2.63 Å, 2 Zn at 2.63 Å and 4 Ba at 3.45 Å"}, "shortest_distances_of_other_pairs_Å": {"Ba–Ag": 3.84, "Ba–Zn": 3.84}, "lowest_mixture_of_other_formulas": [{"formula": "BaZn2As2", "space_group": "Pnma", "share_of_atoms": 0.5, "formation_energy_eV_per_atom": -0.84, "structure_is_from": "the Materials Project"}, {"formula": "BaAs3", "space_group": "C2/m", "share_of_atoms": 0.2, "formation_energy_eV_per_atom": -0.78, "structure_is_from": "the Materials Project"}, {"formula": "BaAgAs", "space_group": "P6_3/mmc", "share_of_atoms": 0.15, "formation_energy_eV_per_atom": -0.946, "structure_is_from": "the Materials Project"}, {"formula": "Ag", "share_of_atoms": 0.15}], "energy_above_that_mixture_meV_per_atom": 90}, "notes_on_the_results": {"notes": ["Through its 8 As, Ba shares faces with 4 Ba, edges with 4 Ba, 4 Ag and 4 Zn, and corners with 8 Ag and 8 Zn. Through its 4 As, Ag shares edges with 4 Ba and 4 Zn, and corners with 8 Ba and 4 Ag (Ag–As–Ag 109°). Through its 4 As, Zn shares edges with 4 Ba and 4 Ag, and corners with 8 Ba and 4 Zn (Zn–As–Zn 109°).", "The formation energy is relative to bcc Ba, fcc Ag, hcp Zn and black As (not its usual form).", "No lower state came from starting with parallel spins."]}, "run_times": {"relaxation_and_ground_state": ["The learned potential PET-MAD, first guess at the structure, which DFT may not use (5 atoms): 8 s on 4 vCPUs (AMD EPYC).", "r²SCAN single point, 5 runs (5 atoms): from 7 s (256 k-points, light settings) to 19 s (256 k-points, spin-polarised, light settings) on 4 vCPUs (Intel Xeon), summing to 62 s.", "r²SCAN relaxation (5 atoms, 400 k-points, 6 steps): 20 s on 4 vCPUs (Intel Xeon).", "r²SCAN single point with band energies (5 atoms, 400 k-points, bands at 172 k-points): 33 s on 4 vCPUs (Intel Xeon).", "Together these used 8.2 vCPU-minutes."]}}